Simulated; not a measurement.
{"formula": "VPd6Ga", "space_group": "P4/mmm", "property": "magnetic moments under pressure", "method": {"name": "r²SCAN, from cells of slightly less and more volume with the shape and atoms relaxed, at 0 K", "program": "dft", "known_error": "In our tests of r²SCAN on three strongly magnetic metals, the net moment's fall with pressure was within 12% of the measured one in two of them, but three times too small in YFe₂, and in 29 crystals whose d ln m/d ln V was 1 or more, another meta-GGA found no magnetic order in half, and typically differed by a factor of two in the rest."}, "notes": ["The remaining notes are on the crystal's structure and ground state.", "r²SCAN can give a metal moments that are too large, or that the real one lacks, and can choose the wrong order."], "structure": {"cell": {"a": 3.878, "c": 7.761}, "sites": [["V", "1a", 0, 0, 0], ["Pd", "1c", 0.5, 0.5, 0], ["Pd", "1d", 0.5, 0.5, 0.5], ["Pd", "4i", 0, 0.5, 0.2474], ["Ga", "1b", 0, 0, 0.5]], "relaxed_in": "r²SCAN", "starting_structure": "a calculated one from the Alexandria database"}, "values": {"log_moment_slope_with_log_volume": 1.75, "hydrostatic_bulk_modulus_GPa": 180}, "ground_state": {"method": "r²SCAN", "program": "dft", "energy_above_hull_meV_per_atom": 1, "magnetic_order": "antiferromagnetic"}, "notes_on_the_results": {"notes": ["With 2% less and more volume (steps of 0.02 in ln V), and the shape and atoms relaxed, in the same magnetic order, the pressure changes by +3.80 and −3.41 GPa, which is a bulk modulus of 180 GPa. Each 1% of volume changes a by 0.32% and c by 0.36%.", "The integral of the spin density's size, which is 0.25 μB per atom, changes by −3.55% when squeezed and by +3.46% when stretched, so d ln m/d ln V is 1.75."]}, "run_times": {"this_property": ["r²SCAN relaxation in a fixed cell, 5 runs (16 atoms, 392 k-points, spin-polarised): from 29 s (1 step) to 43 s (3 steps) on 16 vCPUs (AMD EPYC), summing to 3.0 min."]}}